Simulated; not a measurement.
{"formula": "Ti3Mn2Ga", "space_group": "P4/mmm", "property": "optical response and colour of a metal", "method": {"name": "r²SCAN", "program": "dft", "known_error": "In our tests on 21 metals, its reflectance near 633 nm missed the measured one by 4 percentage points in the median, but by 19 to 28 in copper, TiN and AuAl₂, and in an earlier test by 38 in VN."}, "notes": ["The spectrum is that of independent particles, without local fields or spin–orbit coupling. The free electrons' damping isn't calculated, but taken as 0.1 eV. The transitions between bands are smeared by 0.1 eV, and their lifetimes, which would smooth peaks and dips, are left out.", "A reflectance is a flat surface's at normal incidence, and the colour is that of its mirror reflection in daylight. They and ε are means over polarisations. The film is free-standing and has that mean ε, and the sunlight is AM1.5G. The sphere is far smaller than the wavelength, and a value for a range is a mean over photon energy.", "The lowest plasmon is taken as the first energy at which ε₁ rises through zero with an ε₂ under 2, or under 5 if that zero is sharp. The strongest peak of energy loss can lie far higher. Over 8 eV ε₁ often grazes zero, so the plasmon can be many eV wide, and another zero could have counted. Its energy hasn't been tested against measurement."], "values": {"unscreened_plasma_energy_of_free_electrons_eV": 3.23, "least_unscreened_plasma_energy_over_polarisations_eV": 1.84, "polarisation_of_plasmon_and_onset": "across c", "lowest_plasmon_eV": 15.88, "interband_onset_eV": null, "reflectance_percent": {"450 nm": 60, "550 nm": 60, "633 nm": 57, "650 nm": 56}, "permittivity_at_633_nm": {"ε1": 23, "ε2": 32}, "interband_ε2": {"0.5 eV": 21, "0.75 eV": 26, "1 eV": 28, "1.25 eV": 21, "1.5 eV": 21, "2 eV": 33, "3 eV": 27, "5 eV": 10}, "colour_CIELAB": {"L*": 82, "a*": -2, "b*": 0, "C*": 2}, "sunlight_absorbed_by_an_opaque_piece_percent": 44, "daylight_through_a_10_nm_film_percent": 10, "width_of_hyperbolic_range_eV": 0.04, "absorption_of_a_small_sphere_in_water_um2_per_um3": {"400 to 700 nm": 7.3, "700 to 1350 nm": 2.9}, "mean_interband_ε2_from_800_to_2500_nm": 24}, "structure": {"cell": {"a": 3.042, "c": 9.015}, "sites": [["Ti", "1a", 0, 0, 0], ["Ti", "2g", 0, 0, 0.3131], ["Mn", "2h", 0.5, 0.5, 0.1698], ["Ga", "1d", 0.5, 0.5, 0.5]], "relaxed_in": "r²SCAN", "starting_structure": "a calculated one from the Open Quantum Materials Database"}, "ground_state": {"method": "r²SCAN", "program": "dft", "energy_above_hull_meV_per_atom": 17, "magnetic_order": "none"}, "notes_on_the_results": {"notes": ["The free electrons' plasma energy is 3.23 eV (3.7 across c and 1.8 along c). The plasmon is given for light polarised across c, where the crystal conducts best. That polarisation's ε₁ first rises through zero at 0.69 eV, but with an ε₂ of 30 that is too damped to count as a plasmon. The lowest zero that is sharp, or has little loss, is the plasmon at 15.88 eV.", "Up to 8 eV, the mean ε₂ of the transitions between bands has local peaks of 28 at 1.0 eV and 38 at 2.3 eV. For light polarised across c, the ε₂ of the transitions between bands is already over 1 at 0.3 eV, the lowest energy that is looked at, so no onset is given. A clear window, in which it stays under 1 just above the plasmon, is looked for only where the plasmon lies under 5 eV.", "The absorption of a small sphere of it in water has no strong, clear peak between 0.5 and 5 eV, but rises to 46 μm² per μm³ by 5 eV. The sphere's plasmon needs ε₁ near −3.5 and a small ε₂.", "From 0.3 eV, the lowest energy that is looked at, to 0.69 eV, ε₁ is negative for one polarisation and positive for another, and that is the widest of several such stretches. But to count as hyperbolic it has to be larger in size than ε₂ in both, and no such range is 0.05 eV wide. Within that stretch it comes nearest at 0.32 eV, where ε is −73 + 61i across c and 19 + 14i along c."]}, "run_times": {"this_property": ["r²SCAN single point with independent-particle optics (6 atoms, 726 k-points, 52 empty bands): 5.7 min on 4 vCPUs (AMD EPYC)."]}}